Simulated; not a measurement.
{"formula": "Mn2PdPt", "space_group": "I4/mmm", "property": "optical response and colour of a metal", "method": {"name": "r²SCAN", "program": "dft", "known_error": "In our tests on 21 metals, its reflectance near 633 nm missed the measured one by 4 percentage points in the median, but by 19 to 28 in copper, TiN and AuAl₂, and in an earlier test by 38 in VN."}, "notes": ["The spectrum is that of independent particles, without local fields or spin–orbit coupling. The free electrons' damping isn't calculated, but taken as 0.1 eV. The transitions between bands are smeared by 0.1 eV, and their lifetimes, which would smooth peaks and dips, are left out.", "A reflectance is a flat surface's at normal incidence, and the colour is that of its mirror reflection in daylight. They and ε are means over polarisations. The film is free-standing and has that mean ε, and the sunlight is AM1.5G. The sphere is far smaller than the wavelength, and a value for a range is a mean over photon energy.", "These are the figures of the magnetic order that is given, and can change much with that order. The plasma energy and colour can be far off if the moments are false.", "The lowest plasmon is taken as the first energy at which ε₁ rises through zero with an ε₂ under 2, or under 5 if that zero is sharp.", "The remaining notes are on the crystal's structure and ground state.", "r²SCAN can give a metal moments that are too large, or that the real one lacks, and can choose the wrong order.", "r²SCAN's large moments on Mn made several metals' volumes over 5% too large in our tests."], "caution": "The crystal's structure or ground state is in some doubt; see the notes after the results.", "structure": {"cell": {"a": 4.026, "c": 7.25}, "sites": [["Mn", "4d", 0, 0.5, 0.25], ["Pd", "2a", 0, 0, 0], ["Pt", "2b", 0, 0, 0.5]], "relaxed_in": "r²SCAN", "starting_structure": "a calculated one from the Materials Project"}, "values": {"unscreened_plasma_energy_of_free_electrons_eV": 2.67, "least_unscreened_plasma_energy_over_polarisations_eV": 2.52, "polarisation_of_plasmon_and_onset": "none, as they are those of the mean ε", "lowest_plasmon_eV": null, "interband_onset_eV": null, "reflectance_percent": {"450 nm": 66, "550 nm": 65, "633 nm": 65, "650 nm": 64}, "permittivity_at_633_nm": {"ε1": 11, "ε2": 52}, "interband_ε2": {"0.5 eV": 0.99, "0.75 eV": 5.6, "1 eV": 16, "1.25 eV": 29, "1.5 eV": 44, "2 eV": 52, "3 eV": 16, "5 eV": 6.3}, "colour_CIELAB": {"L*": 85, "a*": -1, "b*": 0, "C*": 1}, "sunlight_absorbed_by_an_opaque_piece_percent": 39, "daylight_through_a_10_nm_film_percent": 9, "width_of_hyperbolic_range_eV": 0.0, "absorption_of_a_small_sphere_in_water_um2_per_um3": {"400 to 700 nm": 9.7, "700 to 1350 nm": 1.7}, "mean_interband_ε2_from_800_to_2500_nm": 20}, "ground_state": {"method": "r²SCAN", "program": "dft", "energy_above_hull_meV_per_atom": 0, "magnetic_order": "antiferromagnetic"}, "notes_on_the_results": {"notes": ["The free electrons' plasma energy is 2.67 eV (2.7 across c and 2.5 along c). The mean ε₁ first rises through zero at 0.43 eV, but with an ε₂ of 9.2 that is too damped to count as a plasmon. The mean ε has no plasmon up to 24 eV.", "Up to 8 eV, the mean ε₂ of the transitions between bands has a local peak of 51 at 2.0 eV. It is already over 1 at 0.3 eV, the lowest energy that is looked at, so no onset is given.", "At 633 nm, depending on the polarisation, it reflects 65% across c and 67% along c, a contrast of 2 points.", "The absorption of a small sphere of it in water has no strong, clear peak between 0.5 and 5 eV, but rises to 86 μm² per μm³ by 5 eV. The sphere's plasmon needs ε₁ near −3.5 and a small ε₂.", "The remaining notes are on the crystal's structure and ground state.", "The crystal's relaxation began in space group Fm-3m with 4 atoms in the primitive cell, and didn't keep that symmetry.", "Against the structure on which the magnetic orders were first compared, the lowest one's relaxation strains the crystal by up to 15.3%."]}, "run_times": {"this_property": ["r²SCAN single point with independent-particle optics (8 atoms, 720 k-points, 180-point k-mesh for the optics, 145 bands, k·p interpolation between the k-points, spin-polarised): 2.6 min on 4 vCPUs (AMD EPYC)."]}}